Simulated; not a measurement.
{"material": "amorphous Ge₄₂Se₃₀S₂₈", "nominal_atomic_percent": {"Ge": 42.0, "S": 28.0, "Se": 30.0}, "how_its_cells_were_made": "A learned potential (a NEP) cooled 6 melts of about 100 atoms (starting temperature 1200 K) at 0.7 K/ps, under 0.3 GPa, and another, PET-MAD, annealed them. VASP, in r²SCAN+rVV10 without spin, then relaxed each glass's atoms and volume at 0 K. The melts were cooled under a load, which was chosen to bring six trial glasses near their measured densities. So fast a quench leaves more disorder than a real glass has, and the composition may really crystallise or unmix.", "cell": "Number 3 of 6. One cell's values scatter about the glass's.", "atoms_in_the_cell": {"Ge": 42, "S": 28, "Se": 30}, "structure": {"method": "A learned potential's quench, last relaxed in r²SCAN+rVV10 by our DFT code.", "cubic_cell_side_angstrom": 13.946, "positions_angstrom": {"Ge": [[11.3, 8.52, 13.5], [1.18, 5.61, 1.1], [7.25, 2.12, 1.64], [5.98, 8.94, 1.8], [11.39, 2.04, 10.74], [12.53, 5.37, 6.14], [7.15, 2.65, 8.29], [6.45, 13.54, 9.7], [8.32, 13.16, 8.1], [1.49, 4.28, 8.95], [11.29, 9.53, 10.27], [0.31, 8.61, 5.77], [1.33, 1.87, 3.34], [7.94, 5.81, 7.34], [9.52, 10.73, 3.68], [10.53, 12.4, 9.01], [5.91, 11.99, 4.05], [11.01, 7.41, 7.65], [3.69, 12.93, 2.5], [2.3, 10.24, 8.63], [0.92, 11.31, 3.59], [1.37, 13.18, 6.87], [1.12, 3.6, 12.09], [4.42, 8.87, 11.56], [4.1, 13.06, 9.34], [6.72, 5.21, 2.93], [5.51, 6.2, 13.84], [10.56, 0.21, 1.87], [7.07, 3.59, 4.85], [11.17, 12.07, 12.55], [11.98, 3.28, 13.86], [13.9, 2.35, 6.53], [11.75, 10.8, 2.43], [4.78, 1.93, 0.69], [4.6, 12.28, 12.64], [12.89, 8.45, 2.29], [7.71, 12.11, 5.9], [1.81, 7.09, 8.98], [4.12, 5.1, 11.18], [2.3, 4.97, 4.58], [6.79, 8.45, 5.17], [11.84, 6.02, 2.2]], "S": [[12.94, 5.36, 0.1], [10.25, 7.27, 1.06], [3.0, 13.1, 11.3], [4.73, 5.61, 1.94], [6.35, 1.79, 10.18], [7.8, 1.75, 3.86], [2.43, 8.62, 7.07], [0.48, 5.33, 10.87], [13.43, 8.86, 0.07], [12.86, 11.45, 4.43], [12.26, 9.14, 8.24], [12.68, 10.99, 11.26], [9.58, 12.72, 4.77], [11.9, 5.46, 8.27], [2.16, 3.74, 0.07], [13.51, 0.24, 6.01], [9.39, 10.51, 9.79], [5.08, 13.46, 0.56], [1.98, 2.79, 5.63], [0.76, 4.25, 3.02], [8.91, 7.57, 8.32], [4.34, 11.02, 8.46], [12.26, 3.32, 5.37], [8.9, 4.61, 5.73], [8.03, 4.32, 1.38], [7.71, 4.61, 9.17], [0.71, 6.14, 6.0], [13.79, 2.63, 8.7]], "Se": [[11.24, 7.16, 5.27], [1.91, 9.1, 10.67], [1.3, 8.88, 3.35], [13.46, 1.81, 12.48], [10.26, 3.56, 12.33], [11.15, 7.47, 11.38], [2.99, 2.95, 10.7], [5.51, 2.99, 6.56], [6.73, 12.13, 11.6], [8.66, 0.72, 0.36], [3.88, 10.27, 13.61], [9.01, 1.46, 7.52], [7.46, 11.03, 2.26], [10.03, 13.69, 11.18], [4.95, 9.82, 4.81], [4.24, 6.31, 9.21], [2.57, 12.05, 5.18], [3.36, 6.8, 12.8], [9.8, 10.4, 13.55], [3.86, 1.53, 3.06], [3.06, 0.62, 7.83], [11.69, 2.48, 2.05], [1.32, 12.54, 1.64], [0.49, 11.74, 8.5], [5.9, 6.75, 6.53], [7.75, 7.41, 3.2], [6.08, 4.46, 12.36], [7.01, 7.95, 13.62], [12.34, 13.28, 0.2], [8.66, 9.75, 5.91]]}}, "density": {"method": "The volume that VASP's r²SCAN+rVV10 gave after the learned potential's quench.", "known_error": "It was about 4% under the measured density in 32 chalcogenide glasses and films.", "g_per_cm3": 3.87}, "thermal_conductivity": {"method": "Calculated by the harmonic theory of Allen and Feldman, in r²SCAN+rVV10 without spin, by our plane-wave PAW DFT code. That relaxed the cell's atoms again at its volume, to 0.003 eV/Å, and found its force constants by perturbation theory, at 300 eV and Γ. They were interpolated to 4×4×4 wavevectors, with the long-ranged forces of the Born charges. A mode's diffusivity sums its couplings to the others by the heat flux, and we gave that sum's delta function a Gaussian's standard deviation of 0.5 meV, which is four spacings of the lower half of the modes. The modes have Bose–Einstein statistics, and the structure is frozen at every temperature. Anharmonicity, the long free paths of sound waves, any electrons' heat and a film's interfaces are left out.", "known_error": "It usually reads low, and it failed its check on changes. For about 35 chalcogenide glasses and films at room temperature, it gave a median of about 0.75 of the measured value, and 0.6 to 1.15 for eight in ten. Most bulk selenides read about 0.7, as did Ge₂Sb₂Te₅, the best-measured film, while one laboratory's films and two Te-rich glasses mostly read high. It followed the changes among bulk Ge–Ga–Se glasses, but among like tellurides it did worse than assuming none. Other temperatures are unchecked, and many such glasses soften or crystallise below 600 K.", "at_300_k_w_per_m_k": 0.195, "along_x_y_and_z_at_300_k_w_per_m_k": [0.145, 0.222, 0.218], "by_temperature_w_per_m_k": {"100 K": 0.167, "150 K": 0.182, "200 K": 0.189, "250 K": 0.193, "300 K": 0.195, "400 K": 0.198, "500 K": 0.199, "600 K": 0.199}}, "dielectric_response": {"method": "Perturbation theory in r²SCAN+rVV10 by our DFT code, on one shifted k-point, with the ions' part from the harmonic modes at Γ. One soft mode can dominate that part in a cell.", "known_error": "These weren't checked against measurements, and defect levels in a quenched cell's gap can inflate them. In 99 chalcogenide cells the electronic constant was a median 6% above that of a method in VASP, and the static one 9%. In this cell, the program warned that the k-points may be too few for this response.", "electronic_dielectric_constant": 7.32, "static_dielectric_constant": 12.4, "mean_born_charges_e": {"Ge": 2.2, "S": -1.76, "Se": -1.43}}, "run_times": ["r²SCAN+rVV10 relaxation, perturbation theory with a field and Allen–Feldman sums in our DFT code (100 atoms): 752 s on 16 vCPUs (AMD EPYC)."]}